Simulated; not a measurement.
{"formula": "TlHCO2", "space_group": "Pnna", "property": "Seebeck coefficient against doping and temperature", "of": {"carriers": "holes"}, "method": {"name": "Boltzmann equation at a constant relaxation time, on HSE06's bands with spin–orbit coupling, as our own script fitted them to its levels and r²SCAN's", "program": "The DFT code and BoltzTraP2 26.3.1", "known_error": "In our only tests with gaps over 1 eV in r²SCAN, on three oxides and TiCoSb, whose gaps reach 2.2 eV, it fell short of all 14 measured coefficients, typically by a third."}, "notes": ["BoltzTraP2 interpolated the bands from 170 k-points that symmetry leaves distinct, and misses further points near the edges by about 1 meV.", "Each mass is that of one parabolic band with as many holes and the same conductivity or Seebeck coefficient.", "The values without an axis are for grains of all orientations side by side.", "While one sign of carrier conducts, the coefficient depends on how the relaxation time changes with energy, and not on its length. The second set of values has scattering in proportion to the density of states, which in doped crystals missed measurements by more, nearly always falling short, and sometimes had the wrong sign.", "The highest power factor is sought among the dopings of 10¹⁷ to 10²¹ per cm³ that give the coefficient the carriers' own sign, and leave the Fermi level within 0.5 eV of the gap.", "Doping only moves the Fermi level in the static crystal's bands, which is crude at 10²¹ per cm³. Phonon drag and polarons are left out, and whether the crystal can be so doped or so heated isn't calculated.", "The remaining notes are on the crystal's structure and ground state.", "The gap in r²SCAN is typically 20 to 30% too narrow, by our tests.", "With spin–orbit coupling a gap in r²SCAN is usually too narrow, so it needn't be nearer the real one than the gap without."], "structure": {"cell": {"a": 6.759, "b": 7.926, "c": 5.814}, "sites": [["Tl", "4c", 0.25, 0, 0.2364], ["H", "4d", 0.6659, 0.25, 0.25], ["C", "4d", 0.8296, 0.25, 0.25], ["O", "8e", 0.0842, 0.6702, 0.592]], "relaxed_in": "r²SCAN", "starting_structure": "a calculated one from the Materials Project"}, "values": {"net_doping_per_cm3": [1e+18, 1e+19, 1e+20, 1e+21], "seebeck_coefficient_microvolt_per_K": {"300 K": [584, 386, 193, 48], "600 K": [661, 463, 267, 92], "900 K": [707, 508, 311, 126]}, "seebeck_coefficient_with_scattering_by_density_of_states_microvolt_per_K": {"300 K": [551, 354, 163, 18], "600 K": [621, 422, 226, 44], "900 K": [660, 462, 264, 74]}, "seebeck_coefficient_by_axis_microvolt_per_K": {"a": {"300 K": [581, 383, 190, 50], "600 K": [660, 462, 266, 96], "900 K": [708, 510, 313, 131]}, "b": {"300 K": [584, 386, 193, 44], "600 K": [656, 458, 261, 78], "900 K": [694, 496, 298, 106]}, "c": {"300 K": [619, 421, 224, 39], "600 K": [679, 481, 282, 86], "900 K": [716, 518, 320, 129]}}, "conductivity_over_relaxation_time_1e18_per_ohm_m_s": {"300 K": [0.024, 0.24, 2.4, 19], "600 K": [0.021, 0.21, 2.1, 17], "900 K": [0.018, 0.18, 1.7, 14]}, "conductivity_over_relaxation_time_by_axis_1e18_per_ohm_m_s": {"a": {"300 K": [0.054, 0.54, 5.2, 41], "600 K": [0.047, 0.47, 4.6, 37], "900 K": [0.039, 0.39, 3.8, 32]}, "b": {"300 K": [0.014, 0.14, 1.3, 11], "600 K": [0.012, 0.12, 1.1, 8.9], "900 K": [0.0094, 0.094, 0.92, 7.1]}, "c": {"300 K": [0.0049, 0.049, 0.52, 6.0], "600 K": [0.0053, 0.054, 0.54, 4.8], "900 K": [0.0048, 0.047, 0.47, 4.0]}}, "fermi_level_below_the_valence_band_top_eV": {"300 K": [-0.12, -0.06, 0.01, 0.16], "600 K": [-0.29, -0.17, -0.04, 0.14], "900 K": [-0.48, -0.3, -0.11, 0.11]}, "conductivity_mass_in_electron_masses": {"300 K": [1.2, 1.2, 1.2, 1.5], "600 K": [1.3, 1.3, 1.4, 1.7], "900 K": [1.6, 1.6, 1.6, 2.0]}, "seebeck_mass_in_electron_masses": {"300 K": [2.0, 2.0, 2.0, 1.6], "600 K": [1.8, 1.8, 1.8, 1.6], "900 K": [1.7, 1.7, 1.7, 1.6]}, "highest_power_factor_over_relaxation_time_1e10_W_per_m_K2_s": {"300 K": 9.2, "600 K": 19, "900 K": 25}, "doping_at_that_power_factor_per_cm3": {"300 K": 2e+20, "600 K": 3e+20, "900 K": 5e+20}, "seebeck_coefficient_at_that_power_factor_microvolt_per_K": {"300 K": 155, "600 K": 167, "900 K": 176}, "gap_of_these_bands_eV": 4.18}, "ground_state": {"method": "r²SCAN", "program": "dft", "energy_above_hull_meV_per_atom": 106, "magnetic_order": "none"}, "notes_on_the_results": {"notes": ["The bands are r²SCAN's, corrected by a fit to HSE06's own levels at 38 k-points. Near the edges the fit misses a point that is left out of it by about 2 meV, on average.", "The bands have a gap of 4.18 eV, against a gap of 3.45 eV in r²SCAN with spin–orbit coupling.", "Within 0.3 eV of their top, the valence bands have maxima at Γ (one valley).", "The remaining notes are on the crystal's structure and ground state.", "The crystal's relaxation began in space group Pna2_1 with 20 atoms in the primitive cell, and ended within 0.03 Å of the higher symmetry of space group Pnna."]}, "run_times": {"this_property": ["r²SCAN+SOC single point with band energies, 6 runs (20 atoms, 36 k-points): from 6 s (bands at 8 k-points) to 99 s (bands at 67 k-points) on 16 vCPUs, summing to 3.2 min.", "Gaussian-process model of a hybrid's correction to the bands, 3 runs: 1 to 2 s each on 4 vCPUs (AMD EPYC), summing to 4 s.", "HSE06+SOC single point with band energies, 3 runs (20 atoms, 3×3×3 k-mesh, light settings): from 2.3 min to 3.7 min (both of those: bands at 9 k-points) on 32 vCPUs (Intel Xeon), summing to 8.6 min.", "BoltzTraP2, band interpolation and Boltzmann transport (20 atoms, 9 bands, 170 irreducible k-points): 4 s on 4 vCPUs (AMD EPYC).", "BoltzTraP2, band interpolation and search for valleys (20 atoms, 9 bands, 170 irreducible k-points): 3 s on 4 vCPUs (AMD EPYC).", "Together these used 5.4 vCPU-hours."]}}